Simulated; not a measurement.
{"formula": "SiC", "space_group": "P6_3mc", "property": "point defect", "of": {"defect": "As on Si's site", "site": ["Si", "2b", "1/3", "2/3", 0.3125]}, "method": {"name": "r²SCAN supercell at one k-point, searched from several starting structures in PBEsol, corrected for its size, and set against HSE06's band edges", "program": "VASP 6.6.1, with our DFT code for the band edges and the permittivity, and pydefect 0.10.1 for the correction", "known_error": "Twenty donors' levels were 0.15 eV from measured ones on average, but the seven deeper than 0.1 eV were 0.4 off and the worst 1.4; formation energies were 0.5 eV off for Schottky and Frenkel pairs, nearly all in halides, and a like calculation of neutral oxygen vacancies was 0.8 eV off."}, "notes": ["The remaining notes are on the crystal's structure and ground state.", "The gap in r²SCAN is typically 20 to 30% too narrow, by our tests."], "caution": "Some of these results are doubtful; see the notes after them.", "structure": {"cell": {"a": 3.078, "c": 40.289}, "sites": [["Si", "2a", 0, 0, 0], ["Si", "2a", 0, 0, 0.125], ["Si", "2a", 0, 0, 0.2501], ["Si", "2b", "1/3", "2/3", 0.0625], ["Si", "2b", "1/3", "2/3", 0.3125], ["Si", "2b", "1/3", "2/3", 0.4376], ["Si", "2b", "1/3", "2/3", 0.6876], ["Si", "2b", "1/3", "2/3", 0.8751], ["C", "2a", 0, 0, 0.0469], ["C", "2a", 0, 0, 0.1719], ["C", "2a", 0, 0, 0.297], ["C", "2b", "1/3", "2/3", 0.1095], ["C", "2b", "1/3", "2/3", 0.3594], ["C", "2b", "1/3", "2/3", 0.4844], ["C", "2b", "1/3", "2/3", 0.7346], ["C", "2b", "1/3", "2/3", 0.9221]], "relaxed_in": "r²SCAN", "starting_structure": "a calculated one from the Materials Project"}, "values": {"host_band_gap_eV": 2.87, "stable_charges": [1, 0], "further_charges_may_be_stable": true, "transition_levels": [{"charges": "+1/0", "above_valence_band_eV": 2.8, "below_conduction_band_eV": 0.07, "kind": "shallow donor"}], "formation_energy_with_fermi_level_at_valence_band_top_eV": {"+1": 0.11, "0": 2.91}, "formation_energy_with_fermi_level_in_mid_gap_eV": 1.55, "growth_for_these_energies": {"favours_the_defect": "most", "chemical_potentials_from_elements_at_0_K_eV": {"As": 0.0, "Si": -0.6}, "in_equilibrium_with": ["elemental As", "elemental C"]}}, "measured": ["Measured on SiC (4H, P63mc): defect level below the conduction band 66.8 meV (for As, donor, hexagonal site).", "Measured on SiC (4H, P63mc): defect level below the conduction band 127 meV (for As, donor, cubic site).", "Measured on SiC (4H, P63mc): defect level below the conduction band 67 meV, or 0.067 eV (for As, donor, hexagonal site, Hall effect)."], "ground_state": {"method": "r²SCAN", "program": "our DFT code", "energy_above_hull_meV_per_atom": 0, "magnetic_order": "none"}, "notes_on_the_results": {"notes": ["Charges from +1 to −1 were calculated, in a supercell of 288 atoms whose images lie 9.2 Å apart. There, at one mean-value k-point, away from Γ, VASP relaxed twelve defect structures with PBEsol, and then, with r²SCAN, the best at each charge that the defect held. A relaxation stops, often at its first step in the second functional, once it is predicted to gain under 4 meV more in the first or 8 meV in the second, and that gain is counted. One that runs out of steps may have up to 50 meV left. The size correction (after Kumagai and Oba) uses a static permittivity of 9.8 to 10.3 by axis. Of three sites it is on the one that is lowest at a charge of +1, by 0.01 and 0.05 eV in PBEsol. Its other charges were started only there, and on another site its levels may differ. Of the eight sites that Si has, only three were calculated.", "Aligned by the mean electrostatic potential, HSE06's valence-band top lies 0.49 eV below r²SCAN's, and its conduction-band bottom 0.03 eV above r²SCAN's, whose gap is 2.35 eV with the supercell's settings. Unless it is said below, a deep level stays put while those edges move, so its depth changes by that edge's shift.", "The level (+1/0) is shallow: no deeper state of its electron was found by a search that began in PBEsol, and a hydrogen-like model with a calculated band mass of 0.51 free-electron masses binds it by roughly 0.07 eV.", "At a charge of +1, it has 4 C at 1.93 Å, where Si had 4 C at 1.89 Å.", "At a charge of −1 the extra electrons spread widely from each of the search's usual starting structures that settled in PBEsol, whose conduction band lies too low. So four distorted starting structures were relaxed again at a k-point where that band lies 0.50 eV higher. None gave a settled structure with those electrons localised in the gap. A DX centre isn't ruled out.", "With the Fermi level at the valence-band top, the formation energy is 5.96 eV at a charge of −1. By these runs that charge is never stable, and in a larger cell the defect may not keep it.", "Only the nearest neighbours are listed, so longer bonds may be left out. HSE06 often makes so wide a gap too narrow, by a few tenths of an eV or, in the widest, by over 2 eV, so levels may lie further from one edge or both than is given, and one just inside the true gap may be missed. The edges' error also passes into the formation energies of charged states, and of those with a shallow or localised carrier.", "The remaining notes are on the crystal's structure and ground state.", "One structure of this formula that might lie lower, SiC (a second form in space group R3m, with 98 atoms in its primitive cell), went uncalculated, so the energy above the hull may be too low."]}, "run_times": {"this_property": ["Our DFT code, r²SCAN single point (32 atoms, 64 k-points): 8 s on 4 vCPUs (AMD EPYC).", "Our DFT code, HSE06 single point (32 atoms, 64 k-points): 62 s on 16 vCPUs (AMD EPYC).", "Our DFT code, r²SCAN single point with band energies (32 atoms, 100 k-points, bands at 4 k-points): 11 s on 4 vCPUs (AMD EPYC).", "Our DFT code, r²SCAN DFPT Γ-point phonons, permittivity and Born charges with their ground state (32 atoms, 64 k-points, further k-points of its own for the field's response): 94 s on 16 vCPUs (AMD EPYC).", "pydefect, finite-size charge corrections, 13 runs: 3 to 11 s each on 4 vCPUs, summing to 72 s.", "Its runs, timed or not, include those on the perfect crystal, and any on an element, but not those behind its hull of competing phases."]}}